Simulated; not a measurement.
{"formula": "SrPt3Al5", "space_group": "Cmcm", "property": "orbital make-up of the electronic states", "method": {"name": "r²SCAN, with Löwdin's projections of the states", "program": "our DFT code", "known_error": "In our tests on 61 crystals, our DFT code and VASP agreed within 0.05 eV on a centre and 1 point on a share nine times in ten, but another choice of orbitals often changes a share by 10 to 60% of itself, and typically moves a centre by 0.1 eV, or by 0.3 for an early metal's d and 0.7 for a metal's p."}, "notes": ["Our DFT code projects the states on free atoms' orbitals, made orthogonal by Löwdin's method, and our own script averages over energy, so counts and shares are approximate.", "A shell's centre is the mean energy of the middle 80% of its filled states, over all its element's atoms, and its marks are the means around their 10% and 90% points. Its count includes its share of the bonds, so a formally empty shell has one too.", "Energies are from the Fermi level, and states are counted down to −12 eV, or −17 for Al 3p. A shell may have gaps between its marks, so its centre is a mean and needn't be a level. Weight in a distant band can pull a mark far out, and the centre too.", "Densities of states are of both spins, and are converged to about 5%, except beside narrow peaks and in dips. Those at the Fermi level are averaged over about 0.1 eV, so beside a steep edge they take in its tail.", "The rest of the states lies in shells that aren't named, such as most elements' outer s, or in no orbital, as between the atoms. Most metals' empty p shells aren't projected on, so their neighbours' counts and shares take in part of that weight.", "The empty d shell of Sr is projected on for the shares, and not for the counts.", "The d shell of Sr is wide enough to take in part of the neighbours' states, so its weight at the Fermi level can be too high.", "These states are calculated without spin–orbit coupling, which would split Pt 5d."], "caution": "The crystal's structure or ground state is in some doubt; see the notes after the results.", "values": {"filled_shells": {"Pt 5d": {"electrons_per_atom": 9.1, "centre_eV": -4.1, "lower_mark_eV": -5.9, "upper_mark_eV": -2.5}, "Al 3p": {"electrons_per_atom": 2.3, "centre_eV": -3.85, "lower_mark_eV": -8.0, "upper_mark_eV": -0.6}}, "states_at_the_fermi_level_per_eV_per_atom": 0.36, "mean_states_per_eV_per_atom_in_ranges_from_the_fermi_level": {"−1.5 to 0 eV": 0.4, "−0.3 to 0 eV": 0.39, "0 to 0.3 eV": 0.34, "0 to 1.5 eV": 0.29}, "shares_at_the_fermi_level_percent": {"Al 3p": 50, "Pt 5d": 18, "Sr 4d": 14, "the rest": 19}, "states_at_the_fermi_level_per_eV_per_atom_of_its_element": {"Sr 4d": 0.45, "Pt 5d": 0.2, "Al 3p": 0.32}}, "structure": {"cell": {"a": 4.117, "b": 12.863, "c": 12.734}, "sites": [["Sr", "4c", 0, 0.1616, 0.25], ["Pt", "4c", 0, 0.8822, 0.25], ["Pt", "8f", 0, 0.3893, 0.5386], ["Al", "4a", 0, 0, 0], ["Al", "8f", 0, 0.2003, 0.563], ["Al", "8f", 0, 0.4424, 0.1488]], "relaxed_in": "r²SCAN", "starting_structure": "a calculated one from the Alexandria database"}, "ground_state": {"method": "r²SCAN", "program": "our DFT code", "energy_above_hull_meV_per_atom": 36, "magnetic_order": "none"}, "notes_on_the_results": {"notes": ["Within 1.5 eV of the Fermi level the density of states, per eV and atom and averaged over about 0.1 eV, is highest (0.47) at −0.75 eV. Within 1.5 eV of the Fermi level it is lowest (0.24) at the upper end of that range.", "The remaining notes are on the crystal's structure and ground state.", "The crystal lies 36 meV per atom above another structure of this formula, one built by analogy with a form of CePt₃Al₅, in space group Pnma."]}, "run_times": {"this_property": ["Our DFT code, r²SCAN single point with density of states, 2 runs (18 atoms, 243 k-points, 1,734-point k-mesh for the density of states): 67 to 70 s each on 16 vCPUs (AMD EPYC).", "Of these, the runs added for the analysis of the shells (methods run: r²SCAN) used 18 vCPU-minutes.", "Of these, the runs added for the analysis of the Fermi level (methods run: r²SCAN) used 19 vCPU-minutes.", "A calculation may also rest on runs that weren't added for it."]}}